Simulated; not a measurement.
{"formula": "KTbP4O12", "space_group": "P2_1", "property": "electric field gradients and quadrupole couplings", "method": {"name": "r²SCAN", "program": "our DFT code", "known_error": "In our tests on 74 crystals, 83 quadrupole couplings of various elements lay typically 10% from the measured ones, and within 25% four times in five, though small ones can be far off."}, "notes": ["The gradients are for atoms at rest. Vzz is the tensor's principal value of largest size. A coupling is the size of eQVzz/h, for the isotope's tabulated quadrupole moment Q (Stone, IAEA, INDC(NDS)-0833, 2021). A site's number counts its element's sites in the structure's order.", "Any hyperfine field from the 4f moments of Tb is left out.", "The remaining notes are on the crystal's structure and ground state.", "Tb is calculated as trivalent, with its 4f electrons held in the core, so their moment and levels are left out. Its PAW file is pslibrary's, regenerated with an added f projector that was set by agreement with VASP.", "Tb's filled 4f level can really lie above the anions' bands, and narrow the gap greatly.", "The gap in r²SCAN is usually too narrow, unless a real 4f level lies inside it."], "structure": {"cell": {"a": 7.245, "b": 8.323, "c": 7.88, "beta": 91.68}, "sites": [["K", "2a", 0.2326, -0.0015, 0.2802], ["Tb", "2a", 0.2631, 0.3131, 0.757], ["P", "2a", 0.0637, 0.9377, 0.9044], ["P", "2a", 0.1158, 0.5656, 0.4006], ["P", "2a", 0.4009, 0.7304, 0.9022], ["P", "2a", 0.4978, 0.4637, 0.3803], ["O", "2a", 0.0264, 0.7205, 0.3529], ["O", "2a", 0.0363, 0.4254, 0.279], ["O", "2a", 0.074, 0.4097, 0.962], ["O", "2a", 0.1106, 0.509, 0.5791], ["O", "2a", 0.1805, 0.0835, 0.9274], ["O", "2a", 0.1886, 0.7804, 0.8895], ["O", "2a", 0.3243, 0.577, 0.3423], ["O", "2a", 0.3334, 0.0659, 0.615], ["O", "2a", 0.4136, 0.5678, 0.8261], ["O", "2a", 0.4655, 0.363, 0.533], ["O", "2a", 0.4739, 0.7594, 0.0782], ["O", "2a", 0.4903, 0.3551, 0.214]], "relaxed_in": "r²SCAN", "starting_structure": "a calculated one from the Materials Project"}, "values": {"sites": {"K": {"Vzz_1e21_V_per_m2": 2.45, "asymmetry": 0.74, "Vzz_axis": "at 79° to its shortest bond (to O)", "isotope": "39K", "quadrupole_coupling_size_MHz": 3.58, "highest_NQR_line_MHz": 1.94}, "Tb": {"Vzz_1e21_V_per_m2": null}, "P1": {"Vzz_1e21_V_per_m2": -6.78, "asymmetry": 0.49}, "P2": {"Vzz_1e21_V_per_m2": -7.65, "asymmetry": 0.58}, "P3": {"Vzz_1e21_V_per_m2": -8.0, "asymmetry": 0.71}, "P4": {"Vzz_1e21_V_per_m2": -7.02, "asymmetry": 0.43}, "O1": {"Vzz_1e21_V_per_m2": 8.38, "asymmetry": 0.2, "isotope": "17O", "quadrupole_coupling_size_MHz": 5.19, "highest_NQR_line_MHz": 1.54}, "O2": {"Vzz_1e21_V_per_m2": 13.1, "asymmetry": 0.49, "isotope": "17O", "quadrupole_coupling_size_MHz": 8.13, "highest_NQR_line_MHz": 2.34}, "O3": {"Vzz_1e21_V_per_m2": 8.99, "asymmetry": 0.25, "isotope": "17O", "quadrupole_coupling_size_MHz": 5.57, "highest_NQR_line_MHz": 1.65}, "O4": {"Vzz_1e21_V_per_m2": 8.62, "asymmetry": 0.19, "isotope": "17O", "quadrupole_coupling_size_MHz": 5.33, "highest_NQR_line_MHz": 1.59}, "O5": {"Vzz_1e21_V_per_m2": 8.58, "asymmetry": 0.41, "isotope": "17O", "quadrupole_coupling_size_MHz": 5.31, "highest_NQR_line_MHz": 1.54}, "O6": {"Vzz_1e21_V_per_m2": 14.1, "asymmetry": 0.27, "isotope": "17O", "quadrupole_coupling_size_MHz": 8.73, "highest_NQR_line_MHz": 2.58}, "O7": {"Vzz_1e21_V_per_m2": 13.4, "asymmetry": 0.37, "isotope": "17O", "quadrupole_coupling_size_MHz": 8.32, "highest_NQR_line_MHz": 2.43}, "O8": {"Vzz_1e21_V_per_m2": 8.52, "asymmetry": 0.26, "isotope": "17O", "quadrupole_coupling_size_MHz": 5.27, "highest_NQR_line_MHz": 1.56}, "O9": {"Vzz_1e21_V_per_m2": 8.94, "asymmetry": 0.21, "isotope": "17O", "quadrupole_coupling_size_MHz": 5.53, "highest_NQR_line_MHz": 1.65}, "O10": {"Vzz_1e21_V_per_m2": 8.48, "asymmetry": 0.16, "isotope": "17O", "quadrupole_coupling_size_MHz": 5.25, "highest_NQR_line_MHz": 1.57}, "O11": {"Vzz_1e21_V_per_m2": 9.07, "asymmetry": 0.23, "isotope": "17O", "quadrupole_coupling_size_MHz": 5.61, "highest_NQR_line_MHz": 1.67}, "O12": {"Vzz_1e21_V_per_m2": 14.6, "asymmetry": 0.29, "isotope": "17O", "quadrupole_coupling_size_MHz": 9.03, "highest_NQR_line_MHz": 2.66}}}, "ground_state": {"method": "r²SCAN", "program": "our DFT code", "energy_above_hull_meV_per_atom": 0, "magnetic_order_without_4f_moments": "none"}, "notes_on_the_results": {"notes": ["In 10²¹ V/m², Vzz comes out as +4.52 (asymmetry 0.76) at Tb. That isn't given as a value, since the 4f electrons are frozen as a round shell, which leaves out their own gradient."]}, "run_times": {"this_property": ["Our DFT code, r²SCAN single point with electric field gradients (36 atoms, 90 k-points): 31 s on 16 vCPUs (AMD EPYC)."]}}